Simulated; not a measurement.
{"formula": "NiBSe3", "space_group": "C2/m", "property": "lattice thermal conductivity", "of": {"temperature_K": 300}, "method": {"name": "the phonons' Boltzmann equation with three-phonon, four-phonon and isotope scattering, and wave-like tunnelling between branches, on forces from r²SCAN+rVV10", "program": "The DFT code, phono3py 4.13 and FourPhonon 1.3, with our own scripts for the force constants", "known_error": "In our test of r²SCAN+rVV10 near 300 K on 14 crystals of layers or chains, and none of molecules, it was typically a factor of 1.4 from the measured value, and mostly too high."}, "notes": ["The conductivity is a mean over directions, for the perfect lattice as it is at 0 K, whether or not that survives to this temperature.", "The force constants were fitted to the forces in 142 randomly displaced supercells, without the long-range forces of Born charges, for which the crystal's gap in r²SCAN+rVV10 is too narrow.", "Across weak bonds the value is the least sure: in three layered crystals, other random supercells moved it by 11 to 24%, and the ratio of the best direction to the worst by up to 37%.", "The strongest bonds set the cubic forces' share, which says little of a loosely held atom.", "The carriers' medians are weighted by the heat that each mode carries, and that of the free path needn't be the product of the other two. These medians follow whichever modes still carry the heat, so more scattering can raise them.", "The carriers' speed along a direction is only its part that way, and the figures that name no direction are of the mean.", "Branches are counted from the lowest at each wavevector.", "The phonons' mesh has 990 wavevectors, and a listed mode's share of the heat is that of all its equivalent wavevectors together. The modes nearest Γ also stand for the longer waves that the mesh misses, so their shares, and those of the lowest frequencies, depend on the mesh.", "The grains' walls are taken to scatter every phonon. The values by axis within one grain include tunnelling.", "The crystal is taken as perfectly ordered, and any mixing of its elements on one kind of site, as in a solid solution, would usually lower the conductivity, and greatly if their masses differ widely.", "An element's sites are numbered in the order in which the structure lists them.", "Wavevectors q are in the reciprocal axes of the conventional cell."], "caution": "The crystal's structure or ground state is in some doubt; see the notes after the results.", "values": {"conductivity_W_per_m_K": 33, "conductivity_by_axis_W_per_m_K": {"a": 52, "b": 46, "c": 6.7}, "principal_conductivities_W_per_m_K": [2.3, 46, 52], "isotopically_pure_conductivity_W_per_m_K": 36, "conductivity_in_100_nm_grains_W_per_m_K": 12, "conductivity_by_axis_within_one_100_nm_grain_W_per_m_K": {"a": 18, "b": 16, "c": 2.5}, "frequency_below_which_heat_is_carried_in_100_nm_grains_cm-1": {"50%": 72, "90%": 145}, "percent_of_heat_by_the_lowest_three_branches_in_100_nm_grains": 74, "lattice_thermal_diffusivity_mm2_per_s": 17, "isochoric_heat_capacity_MJ_per_m3_K": 1.95, "heat_carriers": {"median_free_path_nm": 200, "median_speed_km_per_s": 3.1, "median_lifetime_ps": 52, "percent_of_heat_capacity_that_carries_half_the_heat": 1.6}, "heat_carriers_along_the_best_direction": {"median_speed_km_per_s": 2.8, "median_lifetime_ps": 51, "percent_of_heat_capacity_that_carries_half_the_heat": 0.98}, "heat_carriers_along_the_worst_direction": {"median_speed_km_per_s": 1.4, "median_lifetime_ps": 82, "percent_of_heat_capacity_that_carries_half_the_heat": 0.14}, "frequency_below_which_heat_is_carried_cm-1": {"50%": 55, "90%": 116}, "percent_of_heat_by_frequency_cm-1": {"0 to 20": 5, "20 to 40": 25, "40 to 60": 26, "60 to 80": 19, "80 to 100": 8, "100 to 120": 7, "120 to 140": 4, "over 140": 5}, "percent_of_heat_by_branch": {"1": 19, "2": 33, "3": 35, "4": 3, "5": 1, "6": 2, "7 to 30": 6}, "modes_that_carry_the_most_heat": [{"branch": 3, "at": "q = (1/11, 0, 0)", "equivalent_wavevectors": 2, "frequency_cm-1": 30, "speed_km_per_s": 5.6, "lifetime_ps": 260, "percent_of_heat": 2.0}, {"branch": 3, "at": "q = (0, 1/5, 1/9)", "equivalent_wavevectors": 4, "frequency_cm-1": 37, "speed_km_per_s": 5.3, "lifetime_ps": 130, "percent_of_heat": 1.9}, {"branch": 3, "at": "q = (1/11, 0, −1/9)", "equivalent_wavevectors": 2, "frequency_cm-1": 30, "speed_km_per_s": 5.5, "lifetime_ps": 220, "percent_of_heat": 1.8}, {"branch": 3, "at": "q = (1/11, 1/5, 0)", "equivalent_wavevectors": 4, "frequency_cm-1": 47, "speed_km_per_s": 5.4, "lifetime_ps": 100, "percent_of_heat": 1.6}, {"branch": 3, "at": "q = (0, 1/5, 0)", "equivalent_wavevectors": 2, "frequency_cm-1": 37, "speed_km_per_s": 5.4, "lifetime_ps": 150, "percent_of_heat": 1.5}, {"branch": 2, "at": "q = (1/11, 0, 0)", "equivalent_wavevectors": 2, "frequency_cm-1": 17, "speed_km_per_s": 3.3, "lifetime_ps": 540, "percent_of_heat": 1.5}, {"branch": 2, "at": "q = (0, 1/5, 0)", "equivalent_wavevectors": 2, "frequency_cm-1": 22, "speed_km_per_s": 3.3, "lifetime_ps": 390, "percent_of_heat": 1.5}, {"branch": 3, "at": "q = (1/11, 1/5, −1/9)", "equivalent_wavevectors": 4, "frequency_cm-1": 48, "speed_km_per_s": 5.3, "lifetime_ps": 98, "percent_of_heat": 1.4}], "heat_capacity_weighted_anharmonic_linewidth_percent_of_frequency": 0.48, "cubic_forces_at_classical_thermal_displacements_percent_of_harmonic": 15, "four_phonon_percent_of_heat_carrying_phonons_scattering": 3, "tunnelling_percent_of_conductivity": 0}, "structure": {"cell": {"a": 5.802, "b": 10.04, "c": 6.479, "beta": 107.37}, "sites": [["Ni", "4g", 0, 0.1666, 0], ["B", "4i", 0.4543, 0, 0.8637], ["Se", "4i", 0.2383, 0, 0.2329], ["Se", "8j", 0.2473, 0.3298, 0.2311]], "relaxed_in": "r²SCAN+rVV10", "starting_structure": "a calculated one, made by putting other elements into a structure from the Materials Project or the Crystallography Open Database and relaxing it with the learned potential PET-OMat"}, "ground_state": {"method": "r²SCAN+rVV10", "program": "dft", "energy_above_hull_meV_per_atom": 27, "magnetic_order": "none"}, "notes_on_the_results": {"notes": ["The direction of the lowest principal value lies along the normal to a and b.", "The conductivity would be 3% higher without four-phonon scattering, and 12% lower in the relaxation-time approximation.", "Our own correction for the longest sound waves, which phono3py's mesh samples poorly, gives 9% of the conductivity.", "By the fitted force constants, the lowest optical mode at Γ is 126 cm⁻¹, with 77% of its kinetic energy on Se (58% on Se2 and 18% on Se1) and 23% on Ni; and the lowest mode of the waves that double the cell, at q = (0, 0, 1/2), is 17 cm⁻¹, moving the atoms mostly along b, with 77% of its kinetic energy on Se (52% on Se2 and 25% on Se1) and 19% on Ni. Under 40 cm⁻¹ the fit can be off by tens of cm⁻¹, and can hide a weak instability. A mode can be low because its atoms are heavy, so these shares needn't show which atom is held most loosely.", "A separate calculation of its harmonic spectrum, by frozen waves, found no imaginary mode at its own wavevectors.", "The remaining notes are on the crystal's structure and ground state.", "In r²SCAN+rVV10, a gap as narrow as this crystal's is often half the real one, or less."]}, "run_times": {"this_property": ["Drawing of randomly displaced supercells: 2 s on 4 vCPUs (AMD EPYC).", "r²SCAN+rVV10 single point, 146 runs: from 9 s (30 atoms, 30 k-points) to 52 s (50 atoms, 40 k-points) on 16 vCPUs (AMD EPYC), summing to 68 min.", "phono3py and FourPhonon, phonon Boltzmann transport with three-phonon scattering and randomly sampled four-phonon processes, after a fit of force constants to given forces (10 atoms, 990 three-phonon q-points): 4.8 min on 16 vCPUs (AMD EPYC).", "Together these used 19 vCPU-hours."]}}